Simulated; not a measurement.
{"formula": "Zr3Ni2Si3", "space_group": "Cmcm", "property": "orbital make-up of the electronic states", "method": {"name": "r²SCAN, with Löwdin's projections of the states", "program": "our DFT code", "known_error": "In our tests on 61 crystals, our DFT code and VASP agreed within 0.05 eV on a centre and 1 point on a share nine times in ten, but another choice of orbitals often changes a share by 10 to 60% of itself, and typically moves a centre by 0.1 eV, or by 0.3 for an early metal's d and 0.7 for a metal's p."}, "notes": ["Our DFT code projects the states on free atoms' orbitals, made orthogonal by Löwdin's method, and our own script averages over energy, so counts and shares are approximate.", "A shell's centre is the mean energy of the middle 80% of its filled states, over all its element's atoms, and its marks are the means around their 10% and 90% points. Its count includes its share of the bonds, so a formally empty shell has one too.", "Energies are from the Fermi level, and states are counted down to −12 eV, or −17 for Zr 4d and Si 3p. A shell may have gaps between its marks, so its centre is a mean and needn't be a level. Weight in a distant band can pull a mark far out, and the centre too.", "Densities of states are of both spins, and are converged to about 5%, except beside narrow peaks and in dips. Those at the Fermi level are averaged over about 0.1 eV, so beside a steep edge they take in its tail.", "The rest of the states lies in shells that aren't named, such as most elements' outer s, or in no orbital, as between the atoms. Most metals' empty p shells aren't projected on, so their neighbours' counts and shares take in part of that weight."], "values": {"filled_shells": {"Zr 4d": {"electrons_per_atom": 3.2, "centre_eV": -2.2, "lower_mark_eV": -6.3, "upper_mark_eV": -0.3}, "Ni 3d": {"electrons_per_atom": 8.9, "centre_eV": -2.4, "lower_mark_eV": -3.8, "upper_mark_eV": -1.0}, "Si 3p": {"electrons_per_atom": 3.1, "centre_eV": -3.43, "lower_mark_eV": -6.1, "upper_mark_eV": -1.1}}, "states_at_the_fermi_level_per_eV_per_atom": 0.43, "mean_states_per_eV_per_atom_in_ranges_from_the_fermi_level": {"−1.5 to 0 eV": 0.72, "−0.3 to 0 eV": 0.59, "0 to 0.3 eV": 0.38, "0 to 1.5 eV": 0.41}, "shares_at_the_fermi_level_percent": {"Zr 4d": 55, "Ni 3d": 24, "Si 3p": 14, "the rest": 7}, "states_at_the_fermi_level_per_eV_per_atom_of_its_element": {"Zr 4d": 0.63, "Ni 3d": 0.42, "Si 3p": 0.16}}, "structure": {"cell": {"a": 3.855, "b": 9.928, "c": 13.009}, "sites": [["Zr", "4c", 0, 0.1339, 0.25], ["Zr", "8f", 0, 0.4254, 0.117], ["Ni", "8f", 0, 0.2815, 0.5866], ["Si", "4c", 0, 0.8367, 0.25], ["Si", "8f", 0, 0.1119, 0.0407]], "relaxed_in": "r²SCAN", "starting_structure": "a calculated one from the Open Quantum Materials Database"}, "ground_state": {"method": "r²SCAN", "program": "our DFT code", "energy_above_hull_meV_per_atom": 0, "magnetic_order": "none"}, "notes_on_the_results": {"notes": ["Within 1.5 eV of the Fermi level the density of states, per eV and atom and averaged over about 0.1 eV, is highest (0.99) at −0.45 eV. Within 1.5 eV of the Fermi level it is lowest (0.25) at +1.15 eV."]}, "run_times": {"this_property": ["Our DFT code, r²SCAN single point with density of states (16 atoms, 300 k-points, 1,620-point k-mesh for the density of states): 46 s on 16 vCPUs (AMD EPYC)."]}}